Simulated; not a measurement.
{"material": "amorphous Hf₇₀Y₂₂Sr₈ oxide", "nominal_atomic_percent": {"Hf": 24.91, "O": 64.41, "Sr": 2.85, "Y": 7.83}, "how_its_cells_were_made": "The learned potential PET-MAD-S 1.6 cooled 6 melts of about 101 atoms (starting temperature 4100 to 4500 K) at 90 to 99 K/ps, with its pressure corrected to DFT's, to 45% of their starting temperature, and then to 300 K in a few ps. VASP, in r²SCAN+rVV10 without spin, then relaxed each glass's atoms and volume at 0 K. Springs kept the hot anions from pairing. So fast a quench leaves more disorder than a real glass has, and the composition may really crystallise or unmix.", "cell": "Number 5 of 6. One cell's values scatter about the glass's.", "atoms_in_the_cell": {"Hf": 25, "O": 64, "Sr": 2, "Y": 8}, "structure": {"method": "A learned potential's quench, last relaxed in r²SCAN+rVV10 by our DFT code.", "cubic_cell_side_angstrom": 10.908, "positions_angstrom": {"Hf": [[5.89, 2.57, 6.62], [9.62, 10.52, 0.42], [7.37, 0.74, 9.31], [7.31, 10.11, 6.06], [6.29, 3.75, 1.08], [8.24, 7.77, 1.68], [3.04, 4.04, 7.62], [4.86, 6.56, 9.74], [0.01, 2.65, 9.21], [0.59, 8.18, 1.81], [7.85, 7.97, 8.77], [10.08, 5.21, 7.07], [8.25, 4.44, 4.23], [2.02, 6.92, 7.34], [4.52, 0.75, 4.26], [2.32, 0.19, 1.76], [7.88, 1.02, 2.5], [9.44, 1.93, 6.18], [10.47, 10.63, 3.98], [9.73, 7.89, 5.31], [4.34, 4.79, 4.76], [3.3, 3.26, 1.77], [2.4, 9.1, 10.01], [2.13, 1.22, 6.96], [9.65, 4.64, 1.35]], "O": [[7.98, 8.78, 4.77], [6.38, 5.13, 4.59], [8.61, 0.59, 4.61], [2.74, 4.4, 3.45], [4.68, 7.39, 0.55], [0.3, 6.77, 6.29], [9.97, 0.66, 2.18], [1.21, 9.94, 3.06], [0.22, 1.34, 4.9], [3.09, 0.06, 5.65], [3.96, 8.35, 9.02], [4.82, 2.72, 4.76], [10.11, 3.78, 3.03], [3.48, 10.44, 0.23], [4.96, 4.57, 2.28], [5.34, 9.23, 5.3], [2.24, 1.9, 0.65], [2.06, 7.6, 0.47], [2.63, 4.79, 0.7], [6.37, 6.61, 8.42], [2.87, 5.5, 6.15], [8.46, 9.89, 9.62], [0.15, 1.39, 7.43], [9.87, 8.55, 0.56], [8.35, 0.58, 7.33], [6.58, 9.26, 7.72], [9.0, 6.17, 8.47], [8.35, 5.81, 2.55], [6.76, 2.56, 8.49], [4.24, 6.77, 4.13], [1.84, 7.38, 3.15], [6.48, 7.91, 2.5], [10.17, 1.02, 9.93], [2.02, 2.63, 8.86], [0.91, 10.05, 0.49], [4.95, 4.34, 6.86], [7.72, 1.19, 0.37], [10.89, 9.55, 5.61], [7.5, 7.5, 10.74], [6.1, 0.54, 3.08], [3.15, 5.76, 8.87], [10.15, 3.8, 5.56], [2.83, 1.7, 3.16], [4.02, 2.02, 7.64], [7.7, 3.02, 5.72], [2.87, 8.42, 6.52], [8.05, 9.93, 1.72], [1.09, 7.93, 8.9], [0.9, 4.93, 8.11], [8.8, 6.03, 5.46], [2.11, 3.04, 6.12], [9.41, 3.42, 8.04], [4.89, 2.38, 0.73], [9.96, 8.32, 3.26], [3.79, 10.19, 2.9], [8.07, 4.23, 0.14], [5.54, 0.16, 9.4], [5.61, 4.74, 10.3], [5.8, 0.63, 6.04], [10.82, 3.97, 10.7], [8.95, 8.55, 7.11], [10.76, 6.26, 1.2], [2.44, 10.7, 8.53], [7.54, 3.06, 2.64]], "Sr": [[5.61, 9.67, 1.12], [10.57, 9.98, 8.09]], "Y": [[3.47, 6.41, 2.02], [4.45, 9.78, 7.37], [2.96, 8.75, 4.41], [7.45, 4.63, 9.02], [6.32, 7.38, 4.49], [1.0, 3.28, 4.23], [1.18, 5.78, 10.31], [3.74, 1.39, 9.89]]}}, "density": {"method": "The volume that VASP's r²SCAN+rVV10 gave after the learned potential's quench.", "known_error": "It was 4% from the measured density (root mean square) in 45 oxide glasses and dense films.", "g_per_cm3": 8.15}, "thermal_conductivity": {"method": "Calculated by the harmonic theory of Allen and Feldman, in r²SCAN+rVV10 without spin, by our plane-wave PAW DFT code. That relaxed the cell's atoms again at its volume, to 0.003 eV/Å, and found its force constants by perturbation theory, at 500 eV and Γ. They were interpolated to 4×4×4 wavevectors, with the long-ranged forces of the Born charges. A mode's diffusivity sums its couplings to the others by the heat flux, and we gave that sum's delta function a Gaussian's standard deviation of 1.1 meV, which is four spacings of the lower half of the modes. The modes have Bose–Einstein statistics, and the structure is frozen at every temperature. Anharmonicity, the long free paths of sound waves, any electrons' heat and a film's interfaces are left out.", "known_error": "It usually reads low, and it failed its check on films. For about 55 bulk oxide glasses at room temperature, it gave a median 0.8 of the measured value, and 0.65 to 1.1 for eight in ten. About a quarter of those were measured as diffusivities, which we multiplied by our own heat capacities. For 19 oxide and nitride films the median was 0.8 too, but that range was 0.5 to 1.6, and it predicted the changes between one laboratory's films no better than assuming none. In–Zn and In–Ga–Zn oxides read 0.45 to 0.75, and no oxide of Hf or Zr could be checked. Other temperatures are nearly unchecked, and the cold values can be much lower still, as Si₃N₄'s was at 100 K.", "cautions": ["Some of these results are doubtful; see the notes after them."], "at_300_k_w_per_m_k": 0.814, "along_x_y_and_z_at_300_k_w_per_m_k": [0.794, 0.834, 0.816], "by_temperature_w_per_m_k": {"100 K": 0.425, "150 K": 0.573, "200 K": 0.682, "250 K": 0.76, "300 K": 0.814, "400 K": 0.882, "500 K": 0.919, "600 K": 0.942}, "notes_on_the_results": {"cautions": ["In this cell, some interpolated modes away from Γ are imaginary, and are left out."]}}, "dielectric_response": {"method": "Perturbation theory in r²SCAN+rVV10 by our DFT code, on a shifted 2×2×2 mesh, with the ions' part from the harmonic modes at Γ. One soft mode can dominate that part in a cell.", "known_error": "These weren't themselves checked against measurements. In 356 oxide cells both constants were a median 2% above those of a method in VASP, whose static constant erred by about 25% against measured oxides. That one was 1.6 to 1.8 times too high for five of nine films with much La or Zr, and only 0.4 to 0.6 of the four highest measured constants, those of Nb₂O₅, SrTa₂O₆, LaLuO₃ and a bismuth borate.", "electronic_dielectric_constant": 4.15, "static_dielectric_constant": 20.1, "mean_born_charges_e": {"Hf": 4.91, "O": -2.48, "Sr": 2.55, "Y": 3.86}}, "run_times": ["r²SCAN+rVV10 relaxation, perturbation theory with a field and Allen–Feldman sums in our DFT code (99 atoms): 788 s on 16 vCPUs (AMD EPYC)."]}